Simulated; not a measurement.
{"formula": "BaSrSiS4", "space_group": "P2_1/m", "property": "electric field gradients and quadrupole couplings", "method": {"name": "r²SCAN+rVV10", "program": "dft", "known_error": "In our tests on 74 crystals, 83 quadrupole couplings of various elements lay typically 10% from the measured ones, and within 25% four times in five, though small ones can be far off."}, "notes": ["The gradients are for atoms at rest. Vzz is the tensor's principal value of largest size. A coupling is the size of eQVzz/h, for the isotope's tabulated quadrupole moment Q (Stone, IAEA, INDC(NDS)-0833, 2021). A site's number counts its element's sites in the structure's order.", "The remaining notes are on the crystal's structure and ground state.", "The gap in r²SCAN+rVV10 is typically 20 to 30% too narrow, by our tests."], "structure": {"cell": {"a": 6.552, "b": 6.684, "c": 8.597, "beta": 108.87}, "sites": [["Ba", "2e", 0.2116, 0.25, 0.4226], ["Sr", "2e", 0.283, 0.25, 0.9544], ["Si", "2e", 0.7088, 0.25, 0.7994], ["S", "2e", 0.8799, 0.25, 0.0546], ["S", "2e", 0.908, 0.25, 0.6467], ["S", "4f", 0.5006, 0.4998, 0.2562]], "relaxed_in": "r²SCAN+rVV10", "starting_structure": "a calculated one from the Alexandria database"}, "values": {"sites": {"Ba": {"Vzz_1e21_V_per_m2": 4.44, "asymmetry": 0.54, "isotope": "137Ba", "quadrupole_coupling_size_MHz": 25.3, "highest_NQR_line_MHz": 13.3}, "Sr": {"Vzz_1e21_V_per_m2": -4.16, "asymmetry": 0.61, "isotope": "87Sr", "quadrupole_coupling_size_MHz": 30.7, "highest_NQR_line_MHz": 4.96}, "Si": {"Vzz_1e21_V_per_m2": 0.34, "asymmetry": 0.03}, "S1": {"Vzz_1e21_V_per_m2": 9.99, "asymmetry": 0.1, "Vzz_axis": "towards a neighbouring Si", "isotope": "33S", "quadrupole_coupling_size_MHz": 16.8, "highest_NQR_line_MHz": 8.39}, "S2": {"Vzz_1e21_V_per_m2": 10.0, "asymmetry": 0.23, "Vzz_axis": "towards a neighbouring Si", "isotope": "33S", "quadrupole_coupling_size_MHz": 16.8, "highest_NQR_line_MHz": 8.46}, "S3": {"Vzz_1e21_V_per_m2": 8.85, "asymmetry": 0.09, "Vzz_axis": "towards a neighbouring Si", "isotope": "33S", "quadrupole_coupling_size_MHz": 14.8, "highest_NQR_line_MHz": 7.43}}}, "ground_state": {"method": "r²SCAN+rVV10", "program": "dft", "energy_above_hull_meV_per_atom": 0, "magnetic_order": "none"}, "notes_on_the_results": {"notes": ["By Löwdin's projections, S1's p orbital along the axis of Vzz holds 1.37 electrons, and the two across it 1.69 each on average; S2's p orbital along the axis of Vzz holds 1.38 electrons, and the two across it 1.70 each on average; S3's p orbital along the axis of Vzz holds 1.38 electrons, and the two across it 1.66 each on average. These counts move charge from anions to cations, so they compare only between sites with like neighbours, and to about 0.03 electron. In our tests such counts followed large changes of a gradient, but not always those of about 10%."]}, "run_times": {"this_property": ["r²SCAN+rVV10 single point with electric field gradients (14 atoms, 120 k-points): 10 s on 16 vCPUs (AMD EPYC).", "r²SCAN+rVV10 single point (14 atoms, 120 k-points): 13 s on 16 vCPUs (AMD EPYC).", "Together these used 6.1 vCPU-minutes."]}}